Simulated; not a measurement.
{"formula": "Ba2Sr3CaMg2Si4O16", "space_group": "Pm", "property": "Pockels effect", "method": {"name": "r²SCAN perturbation theory for χ⁽²⁾, the Raman tensors, the Born charges and the vibrations at Γ, in a clamped cell at 0 K and at low optical frequency", "program": "The DFT code, with our own scripts for combining those by Veithen, Gonze and Ghosez's formula", "known_error": "In our tests of χ⁽²⁾, from which the electrons' part follows, on 17 crystals with gaps over 1.5 eV in r²SCAN, a main entry was typically 15% from the one measured with infrared light and at worst 3 times it, in NaNO₂, and small entries were far rougher."}, "notes": ["The electrons' response keeps r²SCAN's own gap, which is about 5.8 eV on its k-mesh, though a mesh can miss the band edges. The electrons' part of r doesn't rest on the vibrations, and is given for its own best directions.", "But for a few atoms, the crystal's cell is nearly 2 copies of a smaller one. The smaller cell's bands and phonon branches are folded into this one's zone, so a gap may be direct, or a state or mode lie at Γ, only by that folding.", "The remaining notes are on the crystal's structure and ground state.", "The gap in r²SCAN is typically 20 to 30% too narrow, by our tests."], "values": {"largest_r_pm_per_V": null, "largest_n3r_pm_per_V": null, "largest_n3r_over_the_permittivity_along_the_field_pm_per_V": null, "largest_electrons_part_pm_per_V": 0.05, "refractive_indices_for_light_polarised": {"along c": 1.761, "along b": 1.761, "along a": 1.802}}, "structure": {"cell": {"a": 6.969, "b": 5.479, "c": 9.485, "beta": 90}, "sites": [["Ba", "1a", 0, 0, 0], ["Ba", "1b", 0.0003, 0.5, 0.5001], ["Sr", "1a", 0.3411, 0, 0.668], ["Sr", "1a", 0.6612, 0, 0.3333], ["Sr", "1b", 0.341, 0.5, 0.1655], ["Ca", "1b", 0.6681, 0.5, 0.8341], ["Mg", "1a", 0.5004, 0, 0.9987], ["Mg", "1b", 0.5005, 0.5, 0.5017], ["Si", "1a", 0.23, 0, 0.3336], ["Si", "1a", 0.7723, 0, 0.669], ["Si", "1b", 0.2262, 0.5, 0.8332], ["Si", "1b", 0.7723, 0.5, 0.1644], ["O", "1a", 0.0004, 0, 0.3333], ["O", "1a", 0.0016, 0, 0.6675], ["O", "1a", 0.3249, 0, 0.1752], ["O", "1a", 0.6782, 0, 0.8271], ["O", "1b", 0.0016, 0.5, 0.1659], ["O", "1b", 0.3205, 0.5, 0.6749], ["O", "1b", 0.6776, 0.5, 0.3234], ["O", "1b", 0.9941, 0.5, 0.8336], ["O", "2c", 0.3216, 0.2628, 0.9121], ["O", "2c", 0.3242, 0.2375, 0.413], ["O", "2c", 0.6777, 0.2395, 0.5912], ["O", "2c", 0.6781, 0.2641, 0.0836]], "relaxed_in": "r²SCAN", "starting_structure": "a calculated one from the Alexandria database"}, "ground_state": {"method": "r²SCAN", "program": "dft", "energy_above_hull_meV_per_atom": 7, "magnetic_order": "none"}, "notes_on_the_results": {"notes": ["No r is given. A vibration at Γ is imaginary, at 80i cm⁻¹, so in r²SCAN the crystal would distort, unless zero-point motion or heat holds it. The ions' response is given only at a minimum. That vibration's kinetic energy is 94% O. Moving the atoms along the vibration at 80i cm⁻¹ would lower the space group to P1."]}, "run_times": {"this_property": ["r²SCAN DFPT Raman tensors and χ⁽²⁾ with their ground state (28 atoms, 18 k-points, 36-point k-mesh for the density and further k-points of its own for the field's response): 3.7 min on 16 vCPUs (Intel Xeon).", "r²SCAN DFPT Γ-point phonons, permittivity and Born charges with their ground state (28 atoms, 32 k-points, further k-points of its own for the field's response): 2.1 min on 16 vCPUs (Intel Xeon).", "Together these used 93 vCPU-minutes."]}}